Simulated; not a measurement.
{"formula": "Rb2SrPuO6", "space_group": "Fm-3m", "property": "refractive index and optical absorption", "method": {"name": "r²SCAN with spin–orbit coupling, by independent particles, with the shift that would give HSE06's gap without the coupling, and without excitons, local fields or phonons", "program": "dft", "known_error": "In our tests it missed 15 measured gaps of compounds of Tl, Pb or Bi by 0.4 eV on average, mostly too low, and eight refractive indices were 4% too high."}, "notes": ["Each transition is smeared by 0.1 eV, which limits how well an onset is placed.", "The remaining notes are on the crystal's structure and ground state.", "The ground state's two gaps alone don't show whether spin–orbit coupling has inverted the bands.", "Where empty 5f levels set the gap, that in r²SCAN can be far narrower than a hybrid functional's, and we haven't tested it against measurement.", "With spin–orbit coupling a gap in r²SCAN is usually too narrow, unless the bands are inverted, so it needn't be nearer the real one than the gap without."], "caution": "Some of these results are doubtful; see the notes after them.", "values": {"refractive_index_at_long_wavelengths": 1.99, "electronic_permittivity": 3.96, "refractive_index_at_589_nm": 2.13, "abbe_number": null, "onset_of_direct_absorption_at_1_per_μm_eV": 2.24, "onset_above_band_gap_eV": 0.01, "onset_of_direct_absorption_at_10_per_μm_eV": 3.95, "direct_absorption_at_589_nm_per_μm": 0, "efficiency_of_an_ideal_solar_cell_0.5_μm_thick_by_direct_absorption_percent": 14.4}, "structure": {"cell": {"a": 8.861}, "sites": [["Rb", "8c", 0.25, 0.25, 0.25], ["Sr", "4a", 0, 0, 0], ["Pu", "4b", 0.5, 0.5, 0.5], ["O", "24e", 0.2786, 0, 0]], "relaxed_in": "r²SCAN", "starting_structure": "a calculated one from the Alexandria database"}, "ground_state": {"method": "r²SCAN", "program": "dft", "energy_above_hull_meV_per_atom": 48, "magnetic_order": "none"}, "notes_on_the_results": {"notes": ["Every transition is moved up by 1.82 eV, which without the coupling would make the least direct gap 2.54 eV, as in HSE06. The coupling narrows r²SCAN's least direct gap by 0.30 eV, to 0.42 eV, which the shift makes 2.24 eV. It narrows r²SCAN's band gap by 0.30 eV, and the same change turns the 2.53 eV in HSE06 into 2.24 eV.", "Up to 9 eV, the mean ε₂, smoothed by 0.1 eV, has 5 peaks, of which the lowest in energy and the most prominent are 1.0 at 2.8 eV, 6.7 at 4.2 eV, 4.2 at 6.8 eV and 5.3 at 7.4 eV.", "The index rises by 0.1453 from 656 to 486 nm, for an Abbe number of 7.8, which doesn't count, since the crystal absorbs at or near those wavelengths.", "Sunlight (AM1.5G) offers 10.0 mA/cm² above the band gap of 2.24 eV, of which a film 500 nm thick on a mirror, with no reflection at its front, absorbs 8.1. With only the radiative loss of a perfect absorber with that gap, a film's efficiency would be 14.4%. That is as uncertain as the absorption near the edge.", "Without the coupling, by the same functional and shift, absorption would reach 1 per μm at 3.52 eV, which is 0.99 eV above its band gap of 2.53 eV; the index at 589 nm would be 2.09; a film's efficiency would be 2.6%.", "The shift exceeds the unshifted direct gap with the coupling, so the strength of the absorption near the edge is uncertain. r²SCAN misplaces the f levels of Pu, so the transitions from or to them are unreliable.", "HSE06's own gap with the coupling is 2.13 eV, where this spectrum takes 2.24."]}, "run_times": {"this_property": ["HSE06 single point with band energies (10 atoms, 5×5×5 k-mesh, bands at 4 k-points): 67 s on 16 vCPUs (Intel Xeon).", "r²SCAN+SOC single point with band energies (10 atoms, 5×5×5 k-mesh, with a search for the band edges over many further k-points): 41 s on 16 vCPUs (Intel Xeon).", "r²SCAN+SOC ground state and band symmetries (10 atoms, 4×4×4 k-mesh): 15 s on 16 vCPUs (Intel Xeon).", "r²SCAN+SOC single point with independent-particle optics (10 atoms, 6×6×6 k-mesh, 30×30×30 k-mesh for the optics, 106 empty bands): 17 min on 32 vCPUs (Intel Xeon).", "r²SCAN single point with independent-particle optics (10 atoms, 6×6×6 k-mesh, 30×30×30 k-mesh for the optics, 53 empty bands): 3.3 min on 16 vCPUs (Intel Xeon).", "r²SCAN single point with independent-particle optics (10 atoms, 6×6×6 k-mesh, 53 empty bands, k·p interpolation between the k-points): 86 s on 4 vCPUs (Intel Xeon).", "Together these used 11 vCPU-hours."]}}